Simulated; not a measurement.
{"formula": "RhIrAl2", "space_group": "P4/mmm", "property": "relaxed structure and formation energy", "method": {"name": "r²SCAN", "program": "our DFT code", "known_error": "On alloys and other crystals with few anions or none in our tests, it missed measured formation enthalpies by 0.05 eV per atom and volumes by 1.5% on average. Its competing phases and elements may have used any of our builds. Put on one zero, their energies agreed within 0.13 meV per atom in nine of ten, but about one magnetic run in fifty ended in another state."}, "notes": ["A learned potential took the relaxation's first steps, and DFT finished it. No distortion of lower symmetry was looked for, except any that an order of spins or orbitals brings, so the crystal may be unstable against one.", "The values with spin–orbit coupling rest on a further run, with no atom moved. All the others leave it out. In our tests on six compounds, our DFT code and VASP differed by 0.01 eV per atom on average in the coupling's effect on the formation energy.", "The hull is built from a list of measured and predicted phases of these elements, in the same method. Most of those were relaxed by a learned potential and then loosely by DFT, which in a few left the potential's cell as it was.", "In our tests the cohesive energies of 22 transition metals missed by 0.4 eV per atom on average, and a compound carries its elements' errors in proportion.", "The states at the Fermi level are averaged over about 0.1 eV.", "The formation energy is relative to fcc Rh, fcc Ir and fcc Al."], "caution": "Some of these results are doubtful; see the notes after them.", "values": {"formation_energy_eV_per_atom": -1.105, "energy_above_hull_meV_per_atom": 0, "cohesive_energy_eV_per_atom": 6.04, "band_gap_eV": 0.0, "states_at_fermi_level_per_eV_per_atom": 0.26, "unenhanced_sommerfeld_coefficient_mJ_per_K2_per_mol_of_atoms": 0.6, "density_g_per_cm3": 10.9, "volume_Å3_per_atom": 13.3, "magnetic_order": "none", "formation_energy_with_spin_orbit_eV_per_atom": -1.089, "band_gap_with_spin_orbit_eV": 0.0, "states_at_fermi_level_with_spin_orbit_per_eV_per_atom": 0.26, "dimensions_of_bonding": 3, "is_polar": false, "nearest_neighbours_Å": {"Rh–Al": 2.58, "Ir–Al": 2.59}, "neighbours": {"Rh": "8 Al at 2.58 Å, 4 Rh at 2.98 Å and 2 Ir at 2.99 Å", "Ir": "8 Al at 2.59 Å, 4 Ir at 2.98 Å and 2 Rh at 2.99 Å", "Al": "4 Rh at 2.58 Å, 4 Ir at 2.59 Å and 6 Al (1 at 2.96, 4 at 2.98 and 1 at 3.02 Å)"}, "lowest_mixture_of_other_formulas": [{"formula": "Rh2IrAl3", "space_group": "P4/mmm", "share_of_atoms": 0.5, "formation_energy_eV_per_atom": -1.126, "structure_is_from": "Alexandria"}, {"formula": "RhIr2Al3", "space_group": "P4/mmm", "share_of_atoms": 0.5, "formation_energy_eV_per_atom": -1.083, "structure_is_from": "Alexandria"}], "energy_above_that_mixture_meV_per_atom": -1}, "structure": {"cell": {"a": 2.983, "c": 5.978}, "sites": [["Rh", "1a", 0, 0, 0], ["Ir", "1b", 0, 0, 0.5], ["Al", "2h", 0.5, 0.5, 0.2473]], "relaxed_in": "r²SCAN", "before_relaxation": {"source": "a calculated one from the Open Quantum Materials Database", "space_group": "P4/mmm", "cell": {"a": 3.011, "c": 6.025}, "sites": [["Rh", "1a", 0, 0, 0], ["Ir", "1b", 0, 0, 0.5], ["Al", "2h", 0.5, 0.5, 0.2474]]}}, "notes_on_the_results": {"notes": ["Another structure of this formula, one from the Materials Project in space group Fm-3m, lies 2 meV per atom below the crystal, which counts as a tie, and has nearly the same volume.", "No lower state came from starting with parallel spins.", "Its electrons could fill whole bands, but these overlap the next by at least 1.04 eV."]}, "run_times": {"relaxation_and_ground_state": ["The learned potential PET-MAD, first guess at the structure, which DFT may not use (4 atoms): 13 s on 4 vCPUs (AMD EPYC).", "Our DFT code, r²SCAN single point, 4 runs (4 atoms): from 8 s (192 k-points, spin-polarised) to 14 s (576 k-points, spin-polarised, light settings) on 4 vCPUs (Intel Xeon), summing to 44 s.", "Our DFT code, r²SCAN relaxation (4 atoms, 648 k-points, 4 steps): 13 s on 4 vCPUs (Intel Xeon).", "Our DFT code, r²SCAN relaxation (4 atoms, 3,872 k-points, 5 steps): 13 s on 16 vCPUs (Intel Xeon).", "Our DFT code, r²SCAN single point with band energies (4 atoms, 800 k-points, bands at 364 k-points): 9 s on 4 vCPUs (Intel Xeon).", "Our DFT code, r²SCAN single point with density of states (4 atoms, 2,744 k-points): 25 s on 4 vCPUs (Intel Xeon).", "Our DFT code, r²SCAN+SOC single point with density of states (4 atoms, 2,744 k-points): 7 s on 16 vCPUs (AMD EPYC).", "Together these used 12 vCPU-minutes."]}}